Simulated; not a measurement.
{"formula": "V3Te4", "space_group": "C2/m", "property": "dilute substitutional solute", "of": {"solute": "Ga"}, "method": {"name": "r²SCAN supercell, relaxed in a fixed cell and corrected for its strain", "program": "dft", "known_error": "In pure non-magnetic metals, plain r²SCAN missed 22 measured heats of solution by 0.13 eV on average and up to 0.5, 32 changes of volume by 0.6 Å³ and up to 3.8, with transition metals' the worst, and 18 bindings with a vacancy by 0.07 eV and up to 0.2, and all three heats at saturation were 0.3 to 0.7 eV too high; no compound was checked; no magnet was checked in this functional."}, "notes": ["One atom of Ga took the place of one of V or Te in a ferromagnetic supercell of 56 atoms that repeats every 10.6 Å, and the atoms were relaxed in the fixed cell. Each of four unlike sites was calculated.", "An element's sites are numbered in the order in which the structure lists them.", "The values leave out spin–orbit coupling.", "The remaining notes are on the crystal's structure and ground state.", "r²SCAN can give a metal moments that are too large, or that the real one lacks, and can choose the wrong order.", "r²SCAN's large moments on V made several metals' volumes over 5% too large in our tests."], "caution": "The crystal's structure or ground state is in some doubt; see the notes after the results.", "values": {"replaces": "V", "site": ["V", "4i", 0.2571, 0, 0.2873], "heat_of_solution_from_its_element_eV": 0.03, "chemical_potential_of_the_replaced_atom_for_that_heat_from_its_element_eV": -0.92, "heat_of_solution_at_saturation_eV": 0.57, "change_of_volume_Å3_per_solute_atom": 9.0}, "structure": {"cell": {"a": 14.035, "b": 3.998, "c": 6.931, "beta": 118.02}, "sites": [["V", "2a", 0, 0, 0], ["V", "4i", 0.2571, 0, 0.2873], ["Te", "4i", 0.1134, 0, 0.4518], ["Te", "4i", 0.3647, 0, 0.0253]], "relaxed_in": "r²SCAN", "starting_structure": "a measured one from the Crystallography Open Database"}, "ground_state": {"method": "r²SCAN", "program": "dft", "energy_above_hull_meV_per_atom": 0, "magnetic_order": "ferromagnetic", "kind_of_order_is_decided_in_this_method": false}, "notes_on_the_results": {"notes": ["Its heat of solution on V2 is 0.03 eV, counted from α-Ga (space group Cmce). That is for the growth of the host that favours the solute most, with a chemical potential, counted from the element at 0 K, of −0.92 eV for V, in equilibrium with solid VTe₂ (structure by analogy). The heat would be 0.46 eV on V1, 1.71 eV on Te1 and 1.73 eV on Te2, in the growth that favours each. At saturation the heat on V2 is 0.57 eV, with chemical potentials, counted from the elements at 0 K, of −0.54 eV for Ga and −0.92 eV for V, in equilibrium with solid VTe₂ (structure by analogy) and solid GaTe from the Materials Project. That heat depends on how stable solid VTe₂ really is, for which only a predicted structure was used. The higher the heat at saturation, the less dissolves.", "With the Ga on V2, relaxing moves the nearest atoms: 6 Te by between 0.32 Å inwards and 0.19 Å outwards; 1 V by 0.02 Å inwards. The Ga ends 0.54 Å off the site, and as nearest neighbours has 4 Te at 2.62 to 2.77 Å. By the cell's stress and the host's bulk modulus, each atom of Ga would swell the crystal by 9.0 Å³, or 37% of a mean atom's volume. The Ga has next to no moment. It changes the crystal's net moment by −2.00 μB.", "On V1 the Ga would change the volume by +7.5 Å³, has a moment of 0.11 μB along the host's, and has 6 Te at 2.81 to 2.88 Å and 2 V at 3.28 Å. On Te1 it would change the volume by −1.6 Å³, ends 0.51 Å off the site, has a moment of 0.18 μB along the host's, and has 4 V at 2.81 to 3.19 Å and 1 Te at 2.89 Å. On Te2 it would change the volume by +1.9 Å³, ends 0.72 Å off the site, has next to no moment, and has 4 V at 2.69 to 2.77 Å and 1 Te at 3.10 Å.", "No site between the atoms was calculated. Each cell was relaxed again after the Ga had been pushed 0.3 Å off its place, so that no symmetry could hold it. That gained no more than 0.02 eV. A lower form may still have been missed. Zero-point motion and the entropy of vibrations are left out.", "The remaining notes are on the crystal's structure and ground state.", "Its volume ends 10% larger and its cell's b ends 8% longer than in the measured structure from which it began, which is beyond the usual error.", "Learned potentials relaxed some other structures of this formula and put them higher, and DFT didn't calculate them, so one may still be lower.", "The magnetic order is undecided, since the lowest states are too close to rank with confidence."]}, "run_times": {"this_property": ["Choice of a supercell: 3 s on 16 vCPUs (AMD EPYC).", "r²SCAN single point (7 atoms, 1,080 k-points, spin-polarised): 72 s on 16 vCPUs (AMD EPYC).", "r²SCAN single point, 9 runs (spin-polarised): from 74 s (7 atoms, 1,080 k-points) to 6.7 min (56 atoms, 135 k-points) on 16 vCPUs, summing to 45 min.", "r²SCAN relaxation in a fixed cell, 12 runs (56 atoms, 18 k-points, spin-polarised): from 65 s (4 steps) to 5.3 min (7 steps) on 16 vCPUs (AMD EPYC), summing to 37 min.", "Together these used 22 vCPU-hours.", "Its runs, timed or not, include those on the perfect crystal, but not any shared ones behind its elements' energies and its competing phases."]}}